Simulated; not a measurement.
{"formula": "TiCr4Al", "space_group": "F-43m", "property": "plasma frequency and Fermi velocity", "method": {"name": "r²SCAN", "program": "The DFT code and BoltzTraP2 26.3.1", "known_error": "In our tests on 28 metals, its plasma frequencies missed the measured ones by 13% in the median and were mostly too high, most of all in the magnets Fe and FeSn, at 1.7 and 2.6 times the measured."}, "notes": ["BoltzTraP2 interpolated the bands from 104 irreducible k-points. The sums over the Fermi surface are at 300 K, without spin–orbit coupling. The plasma frequency is Drude's, unscreened. All electrons are taken to have one mean free path λ, which isn't calculated. Correlations that make electrons heavier are left out.", "The remaining notes are on the crystal's structure and ground state.", "r²SCAN puts the magnetic metals Cr, Fe and Co too low in energy beside many of their compounds, so one that has been made can seem unstable, most of all where that element is among its competing phases."], "structure": {"cell": {"a": 6.766}, "sites": [["Ti", "4a", 0, 0, 0], ["Cr", "16e", 0.6242, 0.6242, 0.6242], ["Al", "4c", 0.25, 0.25, 0.25]], "relaxed_in": "r²SCAN", "starting_structure": "a calculated one from the Alexandria database"}, "values": {"plasma_frequency_eV": 4.08, "rms_fermi_velocity_1e5_m_per_s": 3.26, "resistivity_times_mean_free_path_1e-16_ohm_m2": 10.6}, "ground_state": {"method": "r²SCAN", "program": "dft", "energy_above_hull_meV_per_atom": 271, "magnetic_order": "none"}, "notes_on_the_results": {"notes": ["On their own k-mesh, these sums have 0.77 states per eV and atom at the Fermi level."]}, "run_times": {"this_property": ["r²SCAN single point with band energies, 3 runs (6 atoms, 8×8×8 k-mesh): from 11 s (bands at 45 k-points) to 29 s (bands at 320 k-points) on 4 vCPUs (AMD EPYC), summing to 54 s.", "BoltzTraP2, band interpolation and Boltzmann transport, 2 runs (6 atoms, 8 bands): 7 s (45 irreducible k-points) and 8 s (104 irreducible k-points) on 4 vCPUs (AMD EPYC).", "Together these used 4.6 vCPU-minutes."]}}